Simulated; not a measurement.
{"material": "amorphous Si₀.₅Sm₀.₅O₁.₂₇N₀.₃₂ on Si₃Ge", "family": "amorphous insulators on silicon, germanium and other cubic channels", "design": {"channel": "Si3Ge", "host": "Si", "guest": "Sm", "share": 0.5, "nitrogen": 0.2}, "what": "one cell of amorphous Si₀.₅Sm₀.₅O₁.₂₇N₀.₃₂", "formula": "Sm21N13O54Si21", "method": "Quenched from the melt with the learned potential PET-MAD, which also gave the vibrations, and relaxed with its cell in r²SCAN (our DFT code). The gap with vibrations is from one snapshot, so its difference from the gap at rest is noisy. A gap is at Γ. It passes over one filled level for every 20 anions, and up to as many empty ones that are spread over fewer than ten atoms. The optical permittivity is from r²SCAN in VASP.", "check_against_measurements": {"summary": "This method failed its check, against internal photoemission from one group on 12 channels and photoemission from seven groups on silicon. Between channels, a change in the insulator's conduction edge over the channel's valence edge was 0.68 eV off (root mean square), where 0.5 was allowed and predicting no change gives 0.70. A change of insulator was 0.69 eV off for electrons, against 0.64, and 0.87 for holes, against 0.92. Without silica, both were about twice as far off as predicting no change. Against internal photoemission, the conduction edges of insulators other than silica lay 0.5 eV too low on silicon, on average, and 0.5 eV too high on germanium. Barriers for holes were 0.7 eV too high on average, and Al₂O₃'s and HfO₂'s on silicon 0.9 to 2.3 eV too high. Nine of the alloy channels weren't compared, SiGe among them. The channel's gap, which the barrier for electrons subtracts, is unchecked, as are the density, the permittivity and the bonds.", "properties": {}}, "known_limit": "Where our DFT code holds a lanthanide's 4f shell in the core, it uses pslibrary's PAW files with an added f projector. That projector was set by agreement with VASP, so a repeat in VASP isn't wholly independent.", "caveats": ["The learned potential treated Sm as Y. DFT has Sm with its 4f shell in the core, so the edges leave out any 4f levels.", "By our own rule, a cell is partly crystallised if its cations' strongest Bragg peak is over half a perfect crystal's. Glassy ones have 0.15 to 0.4 of it, and some lie between.", "The hybrid's gaps of these glasses can miss those of real films by about 2 eV either way. Silica's is 9.9 eV against a measured 8.9 (Afanas'ev and Stesmans, 2000)."], "quench_ps": 13.8, "partly_crystallised": false, "density_g_cm3": 5.101, "optical_permittivity_zz": 3.428, "gap_ev": {"r2scan": 3.952, "hse06": 4.847, "dielectric_dependent_pbe0": 5.939, "dielectric_dependent_pbe0_with_vibrations": 5.698}, "cations": {"Si": {"anions_around": 4.0, "median_bond_angstrom": 1.66}, "Sm": {"anions_around": 6.714, "median_bond_angstrom": 2.42}}, "largest_force_left_ev_angstrom": 0.04, "structure_from_learned_potential": {"lattice_angstrom": [[11.4, 0.0, 0.0], [0.0, 11.4, 0.0], [0.0, 0.0, 11.4]], "sites_fractional": [["Sm", 0.4955, 0.0329, 0.4562], ["Si", 0.6661, 0.6545, 0.5776], ["Sm", 0.6871, 0.7165, 0.0685], ["O", 0.6552, 0.0157, 0.5748], ["Si", 0.7848, 0.1603, 0.0536], ["O", 0.3344, 0.7419, 0.4766], ["Si", 0.3753, 0.1593, 0.1757], ["O", 0.3357, 0.3882, 0.8925], ["O", 0.0344, 0.0259, 0.6209], ["N", 0.7763, 0.6345, 0.4814], ["O", 0.8634, 0.1317, 0.3837], ["Sm", 0.5394, 0.3768, 0.6499], ["O", 0.332, 0.7864, 0.9936], ["N", 0.1293, 0.3038, 0.0126], ["O", 0.8496, 0.8128, 0.9663], ["O", 0.1202, 0.3951, 0.6047], ["Sm", 0.0661, 0.1406, 0.4656], ["O", 0.6329, 0.3961, 0.488], ["Si", 0.7503, 0.9136, 0.6071], ["Sm", 0.0547, 0.1024, 0.0406], ["Si", 0.2816, 0.957, 0.2853], ["Si", 0.0422, 0.3799, 0.9164], ["N", 0.9811, 0.7605, 0.3209], ["O", 0.029, 0.2645, 0.3043], ["O", 0.5404, 0.65, 0.5081], ["N", 0.3355, 0.2982, 0.1266], ["O", 0.7626, 0.8861, 0.1554], ["Si", 0.4243, 0.0991, 0.9171], ["Sm", 0.5577, 0.9558, 0.7547], ["O", 0.5305, 0.2074, 0.5317], ["N", 0.4645, 0.145, 0.2903], ["Sm", 0.467, 0.7298, 0.3329], ["N", 0.5523, 0.1392, 0.8567], ["O", 0.7763, 0.5681, 0.9896], ["Sm", 0.1593, 0.3785, 0.2311], ["O", 0.6379, 0.6782, 0.2502], ["Sm", 0.7924, 0.4878, 0.8055], ["O", 0.9951, 0.6823, 0.5816], ["Sm", 0.9128, 0.1095, 0.7651], ["O", 0.3592, 0.6259, 0.2159], ["Si", 0.3005, 0.8699, 0.532], ["Sm", 0.7056, 0.4986, 0.3325], ["O", 0.3824, 0.992, 0.8334], ["O", 0.9468, 0.4325, 0.0103], ["O", 0.2467, 0.3292, 0.4069], ["N", 0.8916, 0.4704, 0.6296], ["Sm", 0.7704, 0.8004, 0.3424], ["Si", 0.9847, 0.6121, 0.2903], ["O", 0.9189, 0.6438, 0.8139], ["O", 0.7962, 0.331, 0.3289], ["O", 0.0768, 0.793, 0.8737], ["O", 0.2695, 0.5485, 0.0177], ["Si", 0.6574, 0.2418, 0.843], ["Sm", 0.031, 0.8595, 0.5182], ["O", 0.67, 0.7927, 0.6314], ["O", 0.2511, 0.0784, 0.2041], ["O", 0.6769, 0.1314, 0.1339], ["O", 0.106, 0.5625, 0.2285], ["O", 0.6144, 0.3781, 0.8292], ["N", 0.9994, 0.9281, 0.1248], ["O", 0.5377, 0.4394, 0.2592], ["Sm", 0.5741, 0.9836, 0.1741], ["Si", 0.2394, 0.3285, 0.5543], ["O", 0.1848, 0.857, 0.2411], ["O", 0.3615, 0.3946, 0.5882], ["Si", 0.9081, 0.5787, 0.5307], ["Sm", 0.4438, 0.4996, 0.108], ["Si", 0.2744, 0.2935, 0.9872], ["N", 0.2026, 0.8382, 0.6403], ["O", 0.7943, 0.9544, 0.7345], ["O", 0.9968, 0.6532, 0.0334], ["O", 0.4327, 0.083, 0.0619], ["O", 0.9405, 0.2408, 0.5852], ["O", 0.7534, 0.2551, 0.9505], ["Si", 0.8958, 0.5515, 0.0682], ["Sm", 0.1115, 0.6724, 0.7311], ["Si", 0.8885, 0.2338, 0.2877], ["Sm", 0.7438, 0.2288, 0.5122], ["O", 0.7309, 0.223, 0.7186], ["N", 0.8634, 0.5731, 0.2088], ["O", 0.0769, 0.0724, 0.86], ["O", 0.8405, 0.8878, 0.5039], ["N", 0.2817, 0.9792, 0.4329], ["O", 0.6035, 0.9004, 0.3546], ["O", 0.9758, 0.5338, 0.4112], ["O", 0.8908, 0.2095, 0.1437], ["O", 0.4282, 0.905, 0.6027], ["Si", 0.9858, 0.3599, 0.6559], ["Si", 0.4638, 0.7688, 0.9541], ["Si", 0.8667, 0.9252, 0.06], ["Sm", 0.417, 0.6992, 0.6567], ["N", 0.8584, 0.0521, 0.9823], ["O", 0.2994, 0.5967, 0.776], ["O", 0.5605, 0.8605, 0.0133], ["O", 0.4921, 0.7782, 0.8129], ["N", 0.9708, 0.3222, 0.8012], ["O", 0.4017, 0.8953, 0.2423], ["Si", 0.2629, 0.511, 0.8824], ["Si", 0.04, 0.8814, 0.2574], ["O", 0.1225, 0.4904, 0.856], ["O", 0.0429, 0.9792, 0.3612], ["Si", 0.9586, 0.7319, 0.9172], ["Sm", 0.2131, 0.7037, 0.1118], ["Sm", 0.461, 0.3193, 0.3851], ["Sm", 0.2031, 0.029, 0.732], ["O", 0.3023, 0.1757, 0.9116], ["O", 0.5204, 0.6409, 0.9987], ["O", 0.6447, 0.5656, 0.6885], ["O", 0.2212, 0.1922, 0.5968]]}, "structure_after_r2scan": {"lattice_angstrom": [[11.548, -0.186, 0.137], [-0.186, 11.852, 0.475], [0.137, 0.475, 11.425]], "sites_fractional": [["Sm", 0.4995, 0.0075, 0.4405], ["Si", 0.6678, 0.6486, 0.5835], ["Sm", 0.6937, 0.7229, 0.0579], ["O", 0.6668, 0.0031, 0.5556], ["Si", 0.7911, 0.1617, 0.0552], ["O", 0.3983, 0.8034, 0.4859], ["Si", 0.3727, 0.1648, 0.1851], ["O", 0.3443, 0.4, 0.9085], ["O", 0.0312, 0.9993, 0.6202], ["N", 0.7732, 0.6223, 0.4857], ["O", 0.8613, 0.1318, 0.3927], ["Sm", 0.5271, 0.4325, 0.6542], ["O", 0.3339, 0.7931, 0.9719], ["N", 0.1306, 0.3213, 0.0266], ["O", 0.8661, 0.8281, 0.9494], ["O", 0.1234, 0.3786, 0.6127], ["Sm", 0.0678, 0.1287, 0.4632], ["O", 0.6244, 0.3769, 0.5035], ["Si", 0.7449, 0.8973, 0.6027], ["Sm", 0.0665, 0.1127, 0.0348], ["Si", 0.2708, 0.959, 0.286], ["Si", 0.0476, 0.3866, 0.9219], ["N", 0.9855, 0.7528, 0.3056], ["O", 0.0191, 0.2688, 0.3052], ["O", 0.5346, 0.617, 0.537], ["N", 0.3361, 0.3023, 0.1392], ["O", 0.772, 0.8822, 0.1415], ["Si", 0.4061, 0.1185, 0.9294], ["Sm", 0.5415, 0.0335, 0.7273], ["O", 0.5326, 0.165, 0.5442], ["N", 0.4601, 0.1449, 0.297], ["Sm", 0.4727, 0.7264, 0.3303], ["N", 0.5307, 0.1691, 0.8676], ["O", 0.7791, 0.5748, 0.9876], ["Sm", 0.1575, 0.3843, 0.2382], ["O", 0.6418, 0.6722, 0.2471], ["Sm", 0.8097, 0.4776, 0.8181], ["O", 0.9973, 0.6663, 0.5644], ["Sm", 0.9091, 0.0799, 0.7631], ["O", 0.3568, 0.6409, 0.2105], ["Si", 0.2969, 0.8833, 0.5348], ["Sm", 0.7064, 0.4902, 0.3366], ["O", 0.3668, 0.0198, 0.8495], ["O", 0.9484, 0.4502, 0.998], ["O", 0.2342, 0.3115, 0.4165], ["N", 0.9018, 0.4592, 0.6328], ["Sm", 0.7773, 0.7955, 0.3379], ["Si", 0.9832, 0.611, 0.2818], ["O", 0.9253, 0.6587, 0.8068], ["O", 0.7864, 0.3207, 0.3218], ["O", 0.0868, 0.8044, 0.8463], ["O", 0.2689, 0.5575, 0.0176], ["Si", 0.6587, 0.2357, 0.8428], ["Sm", 0.0359, 0.8502, 0.5049], ["O", 0.6512, 0.7841, 0.607], ["O", 0.2472, 0.0825, 0.2077], ["O", 0.6851, 0.1323, 0.1425], ["O", 0.1053, 0.5674, 0.2265], ["O", 0.6459, 0.3658, 0.7914], ["N", 0.0105, 0.9226, 0.1037], ["O", 0.5252, 0.4456, 0.2786], ["Sm", 0.5741, 0.9849, 0.1626], ["Si", 0.2313, 0.3052, 0.5645], ["O", 0.1853, 0.8627, 0.2317], ["O", 0.3581, 0.3605, 0.59], ["Si", 0.9061, 0.5671, 0.5278], ["Sm", 0.4439, 0.5133, 0.115], ["Si", 0.2743, 0.3055, 0.0047], ["N", 0.2088, 0.8051, 0.628], ["O", 0.788, 0.929, 0.7274], ["O", 0.0006, 0.6636, 0.018], ["O", 0.4272, 0.0958, 0.0724], ["O", 0.9414, 0.2307, 0.6065], ["O", 0.749, 0.2553, 0.9505], ["Si", 0.8997, 0.5606, 0.0594], ["Sm", 0.1096, 0.6514, 0.7185], ["Si", 0.8824, 0.232, 0.2877], ["Sm", 0.7345, 0.2127, 0.5245], ["O", 0.7197, 0.1665, 0.7388], ["N", 0.8682, 0.5736, 0.1997], ["O", 0.0765, 0.0631, 0.8606], ["O", 0.84, 0.8679, 0.5059], ["N", 0.2413, 0.9709, 0.4301], ["O", 0.6091, 0.886, 0.3386], ["O", 0.9612, 0.5283, 0.404], ["O", 0.8925, 0.2097, 0.1437], ["O", 0.3869, 0.9534, 0.6204], ["Si", 0.9881, 0.3477, 0.6659], ["Si", 0.4697, 0.7876, 0.9474], ["Si", 0.8775, 0.9277, 0.0479], ["Sm", 0.435, 0.7347, 0.6748], ["N", 0.8592, 0.0602, 0.9845], ["O", 0.3217, 0.5954, 0.7746], ["O", 0.5544, 0.8606, 0.0278], ["O", 0.5091, 0.831, 0.8119], ["N", 0.9773, 0.3249, 0.8165], ["O", 0.3975, 0.9092, 0.2615], ["Si", 0.2731, 0.5167, 0.8874], ["Si", 0.0402, 0.8785, 0.2414], ["O", 0.1367, 0.4905, 0.8545], ["O", 0.0226, 0.9719, 0.3363], ["Si", 0.967, 0.7469, 0.8994], ["Sm", 0.2057, 0.7142, 0.1009], ["Sm", 0.455, 0.2994, 0.4077], ["Sm", 0.1957, 0.981, 0.7469], ["O", 0.2858, 0.1896, 0.9394], ["O", 0.5196, 0.6579, 0.9822], ["O", 0.6656, 0.5763, 0.7092], ["O", 0.2062, 0.173, 0.6063]]}, "run_times": ["r²SCAN and HSE06 on the channel's crystal in our DFT code (8 atoms): 120 s on 16 vCPUs (Intel Xeon).", "melt, quench and vibrations of the glass with PET-MAD, 6 runs (109 atoms): 1,698 to 2,359 s each on 4 vCPUs (AMD EPYC).", "r²SCAN relaxation of the glass in our DFT code, 6 runs (109 atoms): 157 to 579 s each on 16 vCPUs (AMD EPYC, Intel Xeon).", "levels of the glass in our DFT code, once with HSE06 and twice with dielectric-dependent PBE0, 6 runs (109 atoms): 177 to 545 s each on 16 vCPUs (AMD EPYC, Intel Xeon).", "melt and quench of the insulator on the channel with PET-MAD, 10 runs (227 atoms): 694 to 3,083 s each on 16 vCPUs (AMD EPYC, Intel Xeon).", "r²SCAN relaxation of the stack in our DFT code, 10 runs (227 atoms): 159 to 442 s each on 16 vCPUs (AMD EPYC, Intel Xeon)."]}